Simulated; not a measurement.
{"formula": "Sn3SbTe2", "space_group": "I4mm", "property": "optical response and colour of a metal", "method": {"name": "r²SCAN+rVV10", "program": "dft", "known_error": "In our tests on 21 metals, its reflectance near 633 nm missed the measured one by 4 percentage points in the median, but by 19 to 28 in copper, TiN and AuAl₂, and in an earlier test by 38 in VN."}, "notes": ["The spectrum is that of independent particles, without local fields or spin–orbit coupling. The free electrons' damping isn't calculated, but taken as 0.1 eV. The transitions between bands are smeared by 0.1 eV, and their lifetimes, which would smooth peaks and dips, are left out.", "A reflectance is a flat surface's at normal incidence, and the colour is that of its mirror reflection in daylight. They and ε are means over polarisations. The film is free-standing and has that mean ε, and the sunlight is AM1.5G. The sphere is far smaller than the wavelength, and a value for a range is a mean over photon energy. The dip is the lowest clear local minimum from 390 to 750 nm, and its place is only rough.", "The lowest plasmon is taken as the first energy at which ε₁ rises through zero with an ε₂ under 2, or under 5 if that zero is sharp. The strongest peak of energy loss can lie far higher. Over 8 eV ε₁ often grazes zero, so the plasmon can be many eV wide, and another zero could have counted. Its energy hasn't been tested against measurement."], "structure": {"cell": {"a": 4.39, "c": 19.048}, "sites": [["Sn", "2a", 0, 0, 0], ["Sn", "2a", 0, 0, 0.3256], ["Sn", "2a", 0, 0, 0.6612], ["Sb", "2a", 0, 0, 0.1675], ["Te", "2a", 0, 0, 0.5023], ["Te", "2a", 0, 0, 0.8364]], "relaxed_in": "r²SCAN+rVV10", "starting_structure": "a calculated one from the Alexandria database"}, "values": {"unscreened_plasma_energy_of_free_electrons_eV": 4.07, "least_unscreened_plasma_energy_over_polarisations_eV": 3.09, "polarisation_of_plasmon_and_onset": "across c", "lowest_plasmon_eV": 14.83, "interband_onset_eV": null, "reflectance_percent": {"450 nm": 74, "550 nm": 70, "633 nm": 77, "650 nm": 77}, "permittivity_at_633_nm": {"ε1": -25, "ε2": 33}, "dip_in_reflectance": {"wavelength_nm": 530, "reflectance_percent": 69}, "interband_ε2": {"0.5 eV": 61, "0.75 eV": 46, "1 eV": 48, "1.25 eV": 60, "1.5 eV": 67, "2 eV": 30, "3 eV": 12, "5 eV": 2.4}, "plasmonic_quality_−ε1/ε2_at_633_nm": 0.77, "colour_CIELAB": {"L*": 88, "a*": 4, "b*": -2, "C*": 4}, "sunlight_absorbed_by_an_opaque_piece_percent": 28, "daylight_through_a_10_nm_film_percent": 14, "width_of_hyperbolic_range_eV": 0.0, "absorption_of_a_small_sphere_in_water_um2_per_um3": {"400 to 700 nm": 8.7, "700 to 1350 nm": 1.9}, "mean_interband_ε2_from_800_to_2500_nm": 54}, "ground_state": {"method": "r²SCAN+rVV10", "program": "dft", "energy_above_hull_meV_per_atom": 23, "magnetic_order": "none"}, "notes_on_the_results": {"notes": ["The free electrons' plasma energy is 4.07 eV (4.5 across c and 3.1 along c). The plasmon is given for light polarised across c, where the crystal conducts best. That polarisation's ε₁ first rises through zero at 0.66 eV, but with an ε₂ of 68 that is too damped to count as a plasmon. The lowest zero that is sharp, or has little loss, is the plasmon at 14.83 eV.", "Up to 8 eV, the mean ε₂ of the transitions between bands has local peaks of 67 at 1.5 eV and 5.6 at 6.1 eV. For light polarised across c, the ε₂ of the transitions between bands is already over 1 at 0.3 eV, the lowest energy that is looked at, so no onset is given. A clear window, in which it stays under 1 just above the plasmon, is looked for only where the plasmon lies under 5 eV.", "Between 0.5 and 5 eV, a small sphere of it in water absorbs with its most prominent peak at 4.80 eV, where its cross-section for each volume is 202 μm² per μm³ and ε is −3.2 + 2.5i. The sphere's plasmon needs ε₁ near −3.5 and a small ε₂.", "From 1.36 eV to 1.68 eV, ε₁ is negative for one polarisation and positive for another, and that is the widest of several such stretches. But to count as hyperbolic it has to be larger in size than ε₂ in both, and no such range is 0.05 eV wide. Within that stretch it comes nearest at 1.57 eV, where ε is −20 + 62i across c and 26 + 79i along c."]}, "run_times": {"this_property": ["r²SCAN+rVV10 single point with independent-particle optics (6 atoms, 400 k-points, 200-point k-mesh for the optics, 95 bands, k·p interpolation between the k-points): 74 s on 4 vCPUs (AMD EPYC)."]}}